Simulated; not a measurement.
{"subject": "Diffusion of one Hf adatom on monolayer MoTe₂", "series": ["Adatoms on monolayer MoTe₂, in which the adatom changes", "Hf adatoms on free-standing monolayers, in which the monolayer changes"], "substrate": "The cell has Mo₁₆Te₃₂ and one adatom, in 14.16 × 14.16 Å at 60°, and is 19.1 Å high. The sheet is free-standing, with no atom held, and its unstrained r²SCAN+rVV10 lattice constant is 3.540 Å. The clean slab was relaxed in each semilocal method, also from one random shake, which found nothing lower by over 0.02 eV.", "method": {"r²SCAN+rVV10": "Plane-wave PAW in the DFT code, with a cutoff of 450 eV (the middle of a smooth one), 2 × 2 k-points centred on Γ, Gaussian smearing of 0.01 eV extrapolated to zero, and a dipole correction. Spin is collinear, with a free moment. Each site and saddle is converged to 0.03 eV/Å on DFT's own forces, and each saddle's DFT curvature along its path is negative or nearly zero, unless a doubt says otherwise. Forces had an SCF tolerance of 1e-6 eV an atom, which is looser than the default. Each energy had the default, and the program's search for lower electronic states.", "rev-vdW-DF2": "Converged in the same way at its own lattice constant (-0.0%), with a cutoff of 420 eV. Its points began at r²SCAN+rVV10's, and it had no search of its own for other sites or paths.", "PBEsol": "Converged in the same way at its own lattice constant (-1.4%), with a cutoff of 420 eV. Its points began at r²SCAN+rVV10's, and it had no search of its own for other sites or paths.", "HSE06+D3(BJ)": "Single points on r²SCAN+rVV10's structures, at 420 eV, with the search for lower electronic states. D3 has its published weights, under which its coefficients can jump along a path, so the barriers are HSE06's without it. Only each route's highest saddle was repeated.", "search": "The learned potential PET-MAD-S v1.6.0 and then PET-OMAD-S v1.0.0, corrected to this case's 37 r²SCAN+rVV10 points, proposed the structures. From 8 unlike places it found 2 sites and traced 2 paths between sites. Exchange with the surface's atoms isn't covered. Every energy here is DFT's, but which sites a saddle joins, and the stability of each point in other directions, rest on that corrected potential.", "left_out": "The energies have no zero-point or thermal part, and no spin–orbit coupling. The cell is neutral, and the surface has no defects but those named."}, "known_errors": ["Against 87 measured barriers on flat faces, mostly of metals, r²SCAN+rVV10's median error is 26% (0.08 eV), more often too high than too low, which misses our mark of 20%. Between cases that share an adatom or a substrate and differ by over 0.1 eV, it has the right order in 169 of 186 pairs, with a mean error of 47% of the mean difference. The measurements have errors too, and those of different laboratories sometimes differ severalfold. Only 9 of them aren't on metals (Ge(001), Si(001), TiO2(110), graphene), and there the median error is 31% (0.09 eV), or 26% in PBEsol.", "Against 26 measured adsorption energies of metal atoms, nearly all on metals, r²SCAN+rVV10's median error is 26% (0.53 eV; always guessing the measured median gives 15%), and it binds too strongly in 21. That misses our mark of 10%.", "A harder search from other starts, begun on another potential, was made for 10 random cases of this sort. It changed 1 of 8 barriers by over 0.03 eV (+0.03 eV), and 1 more had a value in only one of the searches. Rearranged structures are only met by chance, and it met one over 0.1 eV below the usual search's lowest in none of those cases. In one its lowest site was 0.4 eV (15%) higher.", "In 5 random cases on sheets, a wider cell changed barriers by a mean of 0.01 eV (2% of their mean size) and at most 0.02 eV, and adsorption energies by a mean of 0.03 eV (1% of their mean size) and at most 0.08 eV. In 1 case the larger cell gave no barrier."], "meanings": "An adsorption energy is from the clean slab and the free atom, and is negative where the atom binds. A barrier for hopping is the highest saddle on the lowest route that was found from the adatom's lowest site to a copy of it, less that site's energy. A structure counts as rearranged, and not as a site, if an atom of the slab has left its place, or if the adatom lies over 2 Å below where it would touch the slab from above (by covalent radii).", "doubts": ["Some of these results are doubtful; see the notes after them."], "energies_eV": {"barrier for hopping, in the easiest direction": {"r²SCAN+rVV10": 0.597, "rev-vdW-DF2": 0.648, "HSE06": 0.65}, "adsorption energy": {"r²SCAN+rVV10": -2.144, "rev-vdW-DF2": -1.985, "HSE06+D3(BJ)": -2.219}, "adsorption energy in the rearranged structure": {"r²SCAN+rVV10": -4.607}}, "agreement_between_methods": ["The barrier for hopping spans 0.079 eV among these 4 methods, or 12% of their mean size.", "The adsorption energy spans 0.407 eV among these 4 methods, or 19% of their mean size.", "They agree on the sign of each energy that more than one of them gives."], "rates_per_second": {"about": "At 25, 100, 250 and 400 °C, for crossing one copy of that saddle from the site that its barrier counts from, by transition-state theory with no tunnelling or recrossing. Every method takes r²SCAN+rVV10's prefactors, which treat the adatom alone, on a held slab, as a quantum harmonic oscillator. The prefactors haven't been checked against measurements, and an error of 0.1 eV in a barrier changes a rate 49-fold at 25 °C and 5.6-fold at 400 °C.", "hopping, in the easiest direction": {"prefactor": "3.2e12, 3.2e12, 3.2e12, 3.2e12 (from vibrations of 2.3, 2.7 and 3.3 THz at the site, and 2.5 and 2.6 THz across the saddle)", "r²SCAN+rVV10": "2.6e2, 2.8e4, 5.6e6, 1.1e8", "rev-vdW-DF2": "3.6e1, 5.7e3, 1.8e6, 4.5e7", "PBEsol": "1.2e1, 2.4e3, 9.8e5, 2.8e7", "HSE06": "3.3e1, 5.3e3, 1.7e6, 4.3e7", "fastest_over_slowest": "22, 12, 5.8, 3.9"}}, "routes_in_r²SCAN+rVV10": {"barrier for hopping, in the easiest direction": "Routes of this height span the whole plane. On the corrected potential one of them has 2 moves, of 2.0 and 2.0 Å, and advances by (3.5, 0.0) Å."}, "sites_and_saddles_in_r²SCAN+rVV10": {"lowest site": {"place": "the site above Mo", "nearest_neighbours_A": "1 Te at 2.75, 1 Te at 2.77, 1 Te at 2.78", "height_over_the_clean_slab's_outermost_atom_A": 1.78, "most_displaced_atom_of_the_slab": "Te, by 0.18 Å", "adatom's_Bader_charge_e": 0.88, "adatom's_Hirshfeld_moment_muB": 1.99, "cell's_moment_muB": 4.0, "highest_filled_and_lowest_empty_level_at_the_sampled_k_points_from_the_vacuum_eV": {"r²SCAN+rVV10": [-3.92, -3.63], "HSE06+D3(BJ)": [-4.04, -3.41]}, "atoms_around_the_adatom_A": "Hf 0.00 0.00 0.00; Te 1.87 1.10 -1.70; Te -0.05 -2.13 -1.77; Te -1.86 1.04 -1.80; Mo 0.04 0.02 -3.53; Te 3.52 -2.05 -1.77; Te -0.03 4.10 -1.77"}, "saddle of the hop": {"energy_over_the_lowest_site_eV": 0.597, "place": "0.3 Å from a hexagon's centre", "nearest_neighbours_A": "2 Te at 2.74, 1 Te at 2.88", "height_over_the_clean_slab's_outermost_atom_A": 1.82, "most_displaced_atom_of_the_slab": "Te, by 0.16 Å", "adatom's_Bader_charge_e": 0.88, "adatom's_Hirshfeld_moment_muB": 2.03, "cell's_moment_muB": 4.0, "highest_filled_and_lowest_empty_level_at_the_sampled_k_points_from_the_vacuum_eV": {"r²SCAN+rVV10": [-4.02, -3.67], "HSE06+D3(BJ)": [-4.1, -3.5]}, "adatom's_rough_share_of_the_motion_along_the_path": 0.74, "atoms_around_the_adatom_A": "Hf 0.00 0.00 0.00; Te 1.93 -0.75 -1.79; Te -1.93 -0.75 -1.80; Te 0.00 2.24 -1.80; Mo 0.00 -1.75 -3.55; Te 0.00 -3.82 -1.79; Mo 1.85 1.30 -3.62; Mo -1.85 1.30 -3.62"}, "other site 1": {"energy_over_the_lowest_site_eV": 0.489, "place": "a hexagon's centre", "nearest_neighbours_A": "1 Te at 2.67, 2 Te at 2.68", "height_over_the_clean_slab's_outermost_atom_A": 1.52, "most_displaced_atom_of_the_slab": "Te, by 0.22 Å", "adatom's_Bader_charge_e": 1.03, "adatom's_Hirshfeld_moment_muB": 1.56, "cell's_moment_muB": 4.0, "highest_filled_and_lowest_empty_level_at_the_sampled_k_points_from_the_vacuum_eV": {"r²SCAN+rVV10": [-4.29, -3.75]}, "atoms_around_the_adatom_A": "Hf 0.00 0.00 0.00; Te -1.94 -1.12 -1.46; Te -0.08 2.23 -1.48; Te 1.89 -1.18 -1.48; Mo 1.76 1.01 -3.20; Mo -1.92 1.09 -3.24; Mo -0.01 -2.21 -3.24"}, "rearranged structure": {"energy_over_the_lowest_site_eV": -2.463, "nearest_neighbours_A": "1 Te at 2.65, 2 Mo at 2.81, 1 Mo at 2.93", "height_over_the_clean_slab's_outermost_atom_A": 0.07, "most_displaced_atom_of_the_slab": "Te, by 2.69 Å, with its neighbours 1 Hf at 2.65 Å", "adatom's_Bader_charge_e": 1.48, "adatom's_Hirshfeld_moment_muB": 0.12, "cell's_moment_muB": 2.0, "highest_filled_and_lowest_empty_level_at_the_sampled_k_points_from_the_vacuum_eV": {"r²SCAN+rVV10": [-5.39, -4.86]}, "atoms_around_the_adatom_A": "Hf 0.00 0.00 0.00; Te -0.32 -0.18 2.62; Mo 1.57 -1.12 -2.05; Mo -0.19 1.93 -2.04; Mo -1.87 -1.07 -1.98; Te 3.26 -0.09 -0.12; Te 1.54 2.87 -0.12; Te 1.53 -3.08 -0.13; Te -1.90 2.88 -0.13; Te -1.88 -3.07 -0.12; Te -3.60 -0.09 -0.12; Te -0.17 -0.09 -3.84"}}, "clean_surface": {"band_edges_on_a_Γ_centred_3x3_mesh_from_the_vacuum_eV": {"r²SCAN+rVV10": [-5.07, -3.9], "HSE06+D3(BJ)": [-5.21, -3.7]}, "the_same_at_the_k_points_of_the_adatom's_runs,_which_can_miss_the_edges": {"r²SCAN+rVV10": [-5.17, -3.78], "HSE06+D3(BJ)": [-5.31, -3.57]}}, "free_atom": {"moment_muB": {"r²SCAN+rVV10": 2.0, "rev-vdW-DF2": 2.0, "PBEsol": 2.0, "HSE06+D3(BJ)": 2.0}}, "notes_on_the_results": {"doubts": ["The search met a structure in which the atom has gone beneath the surface, or displaced or reacted with its atoms, and which is 2.46 eV lower in r²SCAN+rVV10. So any barriers are those of a metastable adatom, and the barrier to that structure, which wasn't calculated, may be lower.", "In rev-vdW-DF2 the spin differs between a site and its saddle. The barrier assumes that it changes freely, and a crossing of the two states elsewhere on the path could lie higher."]}, "run_times": ["r²SCAN+rVV10 scan of a sheet's lattice constant in the DFT code (3 atoms): 17 s on 8 vCPUs (AMD EPYC).", "r²SCAN+rVV10 relaxation of a clean slab (48 atoms): 219 s on 16 vCPUs (AMD EPYC).", "search for sites and paths on the learned potential PET-MAD-S v1.6.0 (49 atoms): 87 s on 8 vCPUs (Intel Xeon).", "r²SCAN+rVV10 single points that steer the search in the DFT code, 8 runs (49 atoms): 13 to 40 s each on one H100.", "search for sites and paths on the learned potential PET-OMAD-S v1.0.0, corrected to the DFT points so far, 4 runs (49 atoms): 75 to 194 s each on 8 vCPUs (AMD EPYC, Intel Xeon).", "r²SCAN+rVV10 points that settle a minimum, and its search for lower states, in the DFT code, 3 runs (49 atoms): 40 to 63 s each on one H100.", "r²SCAN+rVV10 points that settle a saddle, and its search for lower states, in the DFT code, 2 runs (49 atoms): 87 to 131 s each on one H100.", "r²SCAN+rVV10 single point of a clean slab, with the search for lower states, in the DFT code (48 atoms): 441 s on 16 vCPUs (Intel Xeon).", "r²SCAN+rVV10 states of a free atom in the DFT code (1 atoms): 61 s on 8 vCPUs (AMD EPYC).", "r²SCAN+rVV10 single point of a clean slab, for its band edges, in the DFT code (48 atoms): 10 s on 32 vCPUs (Intel Xeon).", "r²SCAN+rVV10 single points for the adatom's vibrations in the DFT code, 2 runs (49 atoms): 27 to 34 s each on one H100.", "rev-vdW-DF2 scan of a sheet's lattice constant in the DFT code (3 atoms): 22 s on 8 vCPUs (AMD EPYC).", "rev-vdW-DF2 relaxation of a clean slab, 2 runs (48 atoms): 20 to 241 s each on 16 vCPUs (Intel Xeon 6975P-C, Intel Xeon Platinum 8488C).", "rev-vdW-DF2 single point of a clean slab, with the search for lower states, in the DFT code (48 atoms): 79 s on 16 vCPUs (AMD EPYC).", "rev-vdW-DF2 states of a free atom in the DFT code (1 atoms): 70 s on 8 vCPUs (Intel Xeon).", "rev-vdW-DF2 points that settle a minimum, and its search for lower states, in the DFT code (49 atoms): 33 s on one H100.", "rev-vdW-DF2 points that settle a saddle, and its search for lower states, in the DFT code (49 atoms): 51 s on one H100.", "PBEsol scan of a sheet's lattice constant in the DFT code (3 atoms): 17 s on 8 vCPUs (AMD EPYC).", "PBEsol relaxation of a clean slab, 2 runs (48 atoms): 15 to 191 s each on 16 vCPUs (AMD EPYC, Intel Xeon).", "PBEsol single point of a clean slab, with the search for lower states, in the DFT code (48 atoms): 82 s on 16 vCPUs (Intel Xeon).", "PBEsol states of a free atom in the DFT code (1 atoms): 22 s on 8 vCPUs (AMD EPYC).", "PBEsol points that settle a minimum, and its search for lower states, in the DFT code (49 atoms): 37 s on one H100.", "PBEsol points that settle a saddle, and its search for lower states, in the DFT code (49 atoms): 85 s on one H100.", "HSE06+D3(BJ) single point of a clean slab, with the search for lower states, in the DFT code (48 atoms): 46 s on one H100.", "HSE06+D3(BJ) states of a free atom in the DFT code (1 atoms): 47 s on 8 vCPUs (AMD EPYC 9755).", "HSE06+D3(BJ) single point of a clean slab, for its band edges, in the DFT code (48 atoms): 9 s on one H100.", "HSE06+D3(BJ) single points, with the search for lower states, in the DFT code (49 atoms): 351 s on one H100."]}